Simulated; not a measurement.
{"step": "RhO(MeCp)* → Rh(MeCp)* + O*", "abbreviations": {"MeCp": "methylcyclopentadienyl, C6H7"}, "face": "Rh(100)", "about": "Part of a network of reactions for the thermal atomic layer deposition of Rh on itself. The slab was cut from the crystal at rev-vdW-DF2's lattice (a = 3.811 Å), and is 7.6 Å thick, with its lowest 60% of atoms held. In rev-vdW-DF2 its surface energy is 14% above that of the lowest face that was tried, (111). In rev-vdW-DF2's tests of this slab with Cl, CO and an adatom, a finer k-mesh than the energies' moved an energy of adsorption by up to 0.01 eV (0.6%), a wider cell (where the site was the same) by 0.007 eV (0.4%), and more held layers by 0.02 eV (1.1%), where the percentages are of those energies' mean size.", "method": "Plane-wave PAW DFT in our DFT code. rev-vdW-DF2 made the structures and vibrations, from starts that learned potentials proposed, and r²SCAN+rVV10, optB88-vdW and RPBE are single points on those structures. optB88-vdW is close kin to rev-vdW-DF2, so their agreement shows little, and RPBE has no dispersion, so it binds large fragments too weakly. A star marks what is adsorbed. Each fragment is alone in its cell on a clean face, where a film that grows is crowded and rough. Energies are electronic, with no zero-point energy unless they say so. The slab is Rh80, with its lowest 48 atoms held, in a cell of 1.16 nm² by 25 Å, with a dipole correction. Its k-mesh is 2×2 shifted for structures and 3×3 for energies, which are extrapolated from a Gaussian smearing of 0.2 eV. Each energy had a search for lower electronic states. rev-vdW-DF2's also tested for a magnet, and the other methods have spin only where it found one. Wavenumbers are with the slab held still, so by the reduced mass the stretch of a bond to one of its atoms is too low, by up to about half where that atom is much the lighter. Reactants and products are each at their lowest found, and apart, from runs that aren't among those timed here. Atoms count as bonded within 1.22 times the sum of their covalent radii plus 0.1 Å, and hollows of different stacking aren't told apart.", "search": "The learned potential PET-MAD began 18 scans and 40 guesses with the bonds half made, and refined the lowest, which it also tried at 24 other places. Another learned potential climbed from 32 copies of the lowest tops. DFT tried 2 of the lowest paths, and a lower one may exist. Moves between sites and conformers are taken to be faster than the step. One calculator jumped between all these structures, which is the likely cause of any warning on its trajectory's energy.", "known_errors": ["Against 15 barriers of small molecules on Ru, Rh, Ir and NiAl, derived from measurements (three are those of functionals that match molecular beams, one of them RPBE), the mean absolute error was 0.41 eV (46% of the mean size) in rev-vdW-DF2, 0.50 (55%) in r²SCAN+rVV10, 0.35 (39%) in optB88-vdW and 0.16 (18%) in RPBE. On average rev-vdW-DF2 put the 7 from the gas 0.56 eV (77%) too low, the 5 splittings on the surface 0.29 eV (31%) too low and the 3 recombinations 0.28 eV (22%) too high. In rev-vdW-DF2, 29 differences between them of over 0.2 eV (0.87 on average) were 58% off, and 86% had the right sign. So rev-vdW-DF2 missed our pass mark (0.2 eV and 25%, with differences under 50% off and 85% right in sign). RPBE met it. Trends between faces are barely tested. No measured case had a halogen, a precursor or a large ligand, or was on Mo or a silicide.", "In all 26 whole reactions that were checked against tabulated enthalpies (of metal halides, carbonyls and RuO₄), all four methods put the way from the gaseous precursor to the film too far uphill, by a mean 1.6 to 1.9 eV a molecule (47% to 57% of the mean size). Their spread doesn't show this error, and how it's shared among the steps is unknown.", "A random 162 steps were searched again on PET-MAD alone, about three times as hard and from another seed. In rev-vdW-DF2 its top was over 0.1 eV lower (about 14% of a typical barrier) in 24, and that much higher in 11. Only 10 of the lower ones were converged saddles that lead to the products, and those were at most 0.5 eV lower.", "As a test of the program alone, VASP made r²SCAN+rVV10 single points on the same structures for 1099 steps of smaller fragments without spin. Its barriers differed from our DFT code's by a mean 0.004 eV (0.6% of their mean size), and by at most 0.03."], "outcome": "The top is a saddle that was converged on DFT's forces, with a negative curvature along its mode. DFT relaxations from its two sides gave the structures before and after it. Those could stop at 0.05 eV/Å, so either may be a shelf and no true minimum.", "top_above_the_reactants_eV": {"rev-vdW-DF2": 0.34, "r²SCAN+rVV10": 0.31, "optB88-vdW": 0.33, "RPBE": 0.44, "range": "0.13 eV, 37% of their mean size (0.03 eV without RPBE)"}, "reaction_energy_eV": {"rev-vdW-DF2": -0.22, "r²SCAN+rVV10": -0.35, "optB88-vdW": -0.22, "RPBE": -0.08, "range": "0.27 eV, 124% of their mean size (0.13 eV without RPBE)", "signs": "agree"}, "rates": {"about": "By transition-state theory, at kT/h over the highest in free energy of the top and the two sides, with no tunnelling, diffusion or count of equivalent paths. Where two fragments meet, a constant is per site, and is to be multiplied by both coverages. The adsorbate's atoms vibrate harmonically on a rigid slab, with imaginary modes and those under 50 cm⁻¹ raised to that, which understates the entropy of what is loosely bound.", "°C": [200, 300, 400], "forward": {"rev-vdW-DF2_zero_point_change_to_the_top_eV": -0.03, "rev-vdW-DF2_prefactor_over_the_top_at_300_°C_per_s": "1.6e+12", "log10_rate_constant_per_s": {"rev-vdW-DF2": [8.8, 9.5, 9.9], "r²SCAN+rVV10": [9.2, 9.8, 10.2], "optB88-vdW": [9.0, 9.6, 10.0], "RPBE": [7.8, 8.6, 9.1], "range": [1.4, 1.2, 1.1], "range_without_RPBE": [0.4, 0.3, 0.3]}}, "backward": {"rev-vdW-DF2_zero_point_change_to_the_top_eV": -0.02, "rev-vdW-DF2_prefactor_over_the_top_at_300_°C_per_s": "3.3e+12", "log10_rate_constant_per_s": {"rev-vdW-DF2": [6.7, 7.8, 8.5], "r²SCAN+rVV10": [5.7, 6.9, 7.8], "optB88-vdW": [6.9, 7.9, 8.6], "RPBE": [7.2, 8.2, 8.8], "range": [1.5, 1.3, 1.0], "range_without_RPBE": [1.2, 1.0, 0.8]}}}, "in_rev-vdW-DF2": {"apart": {"RhO(MeCp)*": "Rh to 4 Rh; C to 1 Rh (×5); O to 1 Rh", "Rh(MeCp)*": "Rh to 4 Rh; C to 1 Rh (×5)", "O*": "O to 4 Rh"}, "along_the_path": {"before": {"eV_against_the_top_on_the_structures_mesh": -0.18, "parting_Rh1–O15_Å": 2.02, "bonded": "Rh to 4 Rh; C to 1 Rh (×4); O to 2 Rh"}, "top": {"eV_against_the_top_on_the_structures_mesh": 0.0, "parting_Rh1–O15_Å": 2.79, "bonded": "Rh to 4 Rh; C to 1 Rh (×4); O to 2 Rh"}, "after": {"eV_against_the_top_on_the_structures_mesh": -0.1, "parting_Rh1–O15_Å": 3.6, "bonded": "Rh to 4 Rh; C to 1 Rh (×4); O to 2 Rh"}}, "at_the_top": {"bonds_to_the_slab_Å": {"Rh1–Rh(s)": [2.48, 2.49, 2.68, 2.69], "C6–Rh(s)": [2.25], "C7–Rh(s)": [2.11], "C9–Rh(s)": [2.11], "C11–Rh(s)": [2.23], "O15–Rh(s)": [2.0, 2.01]}, "own_bonds_Å": {"C2–C6": 1.51, "C6–C7": 1.48, "C7–C9": 1.48, "C9–C11": 1.47, "Rh1–C13": 2.02, "C6–C13": 1.48, "C11–C13": 1.48}, "bader_charge_e": -0.91, "bader_charges_e": {"Rh1": 0.12, "C2": 0.02, "C6": -0.07, "C7": -0.1, "C9": -0.1, "C11": -0.09, "C13": -0.11, "O15": -0.81}, "work_function_eV": {"clean": 5.37, "with_it": 4.52}, "d_band_centre_of_the_bonded_atoms_when_clean_eV": -1.69, "largest_move_of_a_slab_atom_Å": 0.22, "wavenumbers_cm-1": "53i 92 105 109 141 157 184 188 193 290 309 317 346 408 440 495 577 619 737 753 773 818 858 878 911 917 959 992 1005 1099 1158 1212 1250 1274 1307 1348 1416 1424 2676 2891 2952 2986 3002 3002 3060", "structure_Å": "Rh1 0.00 0.00 1.74; C2 2.41 -2.51 3.00; H3 1.35 -2.80 2.99; H4 2.99 -3.34 2.58; H5 2.71 -2.38 4.06; C6 2.65 -1.23 2.24; C7 4.04 -0.78 2.02; H8 4.86 -1.32 2.51; C9 4.06 0.70 2.00; H10 4.88 1.24 2.49; C11 2.67 1.16 2.18; H12 2.48 2.13 2.65; C13 1.85 -0.02 2.54; H14 1.28 0.01 3.51; O15 -2.74 0.02 1.18; Rh(s) 1.71 -1.40 0.20; Rh(s) 1.70 1.39 0.19; Rh(s) -1.04 -1.43 -0.01; Rh(s) -1.05 1.43 -0.01; Rh(s) 4.37 -1.34 0.01; Rh(s) 4.36 1.34 0.01; Rh(s) -3.69 -1.35 0.05; Rh(s) -3.70 1.36 0.05"}}, "notes_on_the_results": {"doubts": ["Rh(MeCp)* has a ligand that touches its Rh only by another atom than the usual C, which is 3.08 Å away.", "Rh(MeCp)* has a ring that lies on the slab, and holds its Rh by only one carbon, so it's well on the way to splitting."]}, "run_times": ["a search for a fragment's poses with the learned potential PET-MAD (95 atoms): 665 s on 16 vCPUs (AMD EPYC).", "a search for a step's saddles with the learned potential PET-MAD (95 atoms): 510 s on 16 vCPUs (Intel Xeon).", "rev-vdW-DF2 search for a saddle and its ends in our DFT code, with the learned potential PET-MAD choosing the steps, 2 runs (95 atoms): 696 to 1,801 s each on 16 vCPUs (AMD EPYC, Intel Xeon).", "rev-vdW-DF2 relaxation of a slab in our DFT code (80 atoms): 67 s on 16 vCPUs (Intel Xeon).", "rev-vdW-DF2 single point on a slab in our DFT code, with a search for lower electronic states, 3 runs (80 to 95 atoms): 36 to 1,056 s each on 16 vCPUs (AMD EPYC, Intel Xeon).", "r²SCAN+rVV10 single point on a slab in our DFT code, with a search for lower electronic states, 2 runs (80 to 95 atoms): 157 to 209 s each on 16 vCPUs (AMD EPYC).", "optB88-vdW single point on a slab in our DFT code, with a search for lower electronic states, 2 runs (80 to 95 atoms): 71 to 129 s each on 16 vCPUs (AMD EPYC, Intel Xeon).", "RPBE single point on a slab in our DFT code, with a search for lower electronic states, 2 runs (80 to 95 atoms): 61 to 153 s each on 16 vCPUs (Intel Xeon).", "searches for saddles and their ends with a learned potential, and not DFT (95 atoms): 19 s on one shared H100.", "rev-vdW-DF2 force constants of an adsorbate by finite differences in our DFT code, 3 runs (95 atoms): 766 to 2,091 s each on 16 vCPUs (AMD EPYC, Intel Xeon)."]}